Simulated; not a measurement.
{"series": "Ions by the loss of X from SF3X, in the gas", "what_changes": "the ligand X", "about": "These values are gathered from the members' own records, and the series may have further members that aren't given here. A pair of members is compared in the methods that have both. The methods disagree on it if two put it in opposite orders, each by more than any stated margin, and it's otherwise too close to tell if one is within that margin. Signs are counted likewise. A percentage is null where the mean size is within the margin. Agreement between methods doesn't show that they're right.", "quantities": [{"quantity": "the threshold at 0 K of dissociative attachment, with the electron on what is lost, in eV", "methods_and_checks": ["A threshold is the least energy that an electron has to bring for the parts at rest, with no barrier or resonance calculated, and a negative one means that the step gives out energy. Single points in PySCF, in a triple-zeta basis with diffuse functions (quadruple zeta for CCSD(T)), on ωB97X-D3(BJ) structures, with a shared spin–orbit shift and, unless the value is vertical, zero-point energy. A member may never have been made. Each ion has the lowest form that any start reached. Other isomers weren't searched for, and may lie lower. Thresholds of attachment aren't checked against measurements."], "members": [{"member": "e⁻ + SF4 → SF3 + F⁻ (X = F)", "ωB97M-V": 0.72, "PBE0-D3(BJ)": 0.66, "r²SCAN-D4": 0.67, "B2GP-PLYP-D3(BJ)": 0.55, "CCSD(T)": 0.73}, {"member": "e⁻ + SF3Cl → SF3 + Cl⁻ (X = Cl)", "ωB97M-V": -1.18, "PBE0-D3(BJ)": -1.17, "r²SCAN-D4": -1.2, "B2GP-PLYP-D3(BJ)": -1.27, "CCSD(T)": -1.15}, {"member": "e⁻ + SF3Br → SF3 + Br⁻ (X = Br)", "ωB97M-V": -1.49, "PBE0-D3(BJ)": -1.47, "r²SCAN-D4": -1.49, "B2GP-PLYP-D3(BJ)": -1.54, "CCSD(T)": -1.47}], "agreement": {"margin": 0.05, "all methods": {"on_each_member's_sign": {"agree": 3, "disagree": 0}, "on_each_pair's_order": {"agree": 3, "disagree": 0}}, "PBE0-D3(BJ) against ωB97M-V": {"on_each_member's_sign": {"agree": 3, "disagree": 0}, "on_each_pair's_order": {"agree": 3, "disagree": 0}, "mean_difference": -0.01, "mean_absolute_difference_as_percent_of_the_mean_size": 2.7, "mean_absolute_difference_in_changes_between_members_as_percent_of_their_mean_size": 3.6}, "r²SCAN-D4 against ωB97M-V": {"on_each_member's_sign": {"agree": 3, "disagree": 0}, "on_each_pair's_order": {"agree": 3, "disagree": 0}, "mean_difference": -0.0233, "mean_absolute_difference_as_percent_of_the_mean_size": 2.1, "mean_absolute_difference_in_changes_between_members_as_percent_of_their_mean_size": 2.3}, "B2GP-PLYP-D3(BJ) against ωB97M-V": {"on_each_member's_sign": {"agree": 3, "disagree": 0}, "on_each_pair's_order": {"agree": 3, "disagree": 0}, "mean_difference": -0.103, "mean_absolute_difference_as_percent_of_the_mean_size": 9.1, "mean_absolute_difference_in_changes_between_members_as_percent_of_their_mean_size": 5.4}, "CCSD(T) against ωB97M-V": {"on_each_member's_sign": {"agree": 3, "disagree": 0}, "on_each_pair's_order": {"agree": 3, "disagree": 0}, "mean_difference": 0.02, "mean_absolute_difference_as_percent_of_the_mean_size": 1.8, "mean_absolute_difference_in_changes_between_members_as_percent_of_their_mean_size": 0.9}}}, {"quantity": "the threshold at 0 K of dissociative ionisation, in eV", "methods_and_checks": ["A threshold is the least energy that an electron has to bring for the parts at rest, with no barrier or resonance calculated, and a negative one means that the step gives out energy. Single points in PySCF, in a triple-zeta basis with diffuse functions (quadruple zeta for CCSD(T)), on ωB97X-D3(BJ) structures, with a shared spin–orbit shift and, unless the value is vertical, zero-point energy. A member may never have been made. Each ion has the lowest form that any start reached. Other isomers weren't searched for, and may lie lower. The check that follows covers only the members that are marked as within it. On 16 measured thresholds of dissociative ionisation (of halomethanes, three hydrides and three carbonyls), ωB97M-V is off by a mean of 0.25 eV (2.1%), which passes the limit of 3% that was set beforehand, as do its trends."], "members": [{"member": "e⁻ + SF4 → SF3⁺ + F + 2 e⁻ (X = F)", "ωB97M-V": 12.33, "PBE0-D3(BJ)": 12.33, "r²SCAN-D4": 12.47, "B2GP-PLYP-D3(BJ)": 12.26, "CCSD(T)": 12.29}, {"member": "e⁻ + SF3Cl → SF3⁺ + Cl + 2 e⁻ (X = Cl)", "ωB97M-V": 10.67, "PBE0-D3(BJ)": 10.79, "r²SCAN-D4": 10.88, "B2GP-PLYP-D3(BJ)": 10.6, "CCSD(T)": 10.59}, {"member": "e⁻ + SF3Br → SF3⁺ + Br + 2 e⁻ (X = Br)", "ωB97M-V": 10.01, "PBE0-D3(BJ)": 10.24, "r²SCAN-D4": 10.35, "B2GP-PLYP-D3(BJ)": 10.05, "CCSD(T)": 10.01}], "agreement": {"margin": 0.05, "all methods": {"on_each_member's_sign": {"agree": 3, "disagree": 0}, "on_each_pair's_order": {"agree": 3, "disagree": 0}}, "PBE0-D3(BJ) against ωB97M-V": {"on_each_member's_sign": {"agree": 3, "disagree": 0}, "on_each_pair's_order": {"agree": 3, "disagree": 0}, "mean_difference": 0.117, "mean_absolute_difference_as_percent_of_the_mean_size": 1.1, "mean_absolute_difference_in_changes_between_members_as_percent_of_their_mean_size": 9.9}, "r²SCAN-D4 against ωB97M-V": {"on_each_member's_sign": {"agree": 3, "disagree": 0}, "on_each_pair's_order": {"agree": 3, "disagree": 0}, "mean_difference": 0.23, "mean_absolute_difference_as_percent_of_the_mean_size": 2.1, "mean_absolute_difference_in_changes_between_members_as_percent_of_their_mean_size": 8.6}, "B2GP-PLYP-D3(BJ) against ωB97M-V": {"on_each_member's_sign": {"agree": 3, "disagree": 0}, "on_each_pair's_order": {"agree": 3, "disagree": 0}, "mean_difference": -0.0333, "mean_absolute_difference_as_percent_of_the_mean_size": 0.5, "mean_absolute_difference_in_changes_between_members_as_percent_of_their_mean_size": 4.7}, "CCSD(T) against ωB97M-V": {"on_each_member's_sign": {"agree": 3, "disagree": 0}, "on_each_pair's_order": {"agree": 3, "disagree": 0}, "mean_difference": -0.04, "mean_absolute_difference_as_percent_of_the_mean_size": 0.4, "mean_absolute_difference_in_changes_between_members_as_percent_of_their_mean_size": 3.4}}}, {"quantity": "the threshold at 0 K of dissociative attachment, with the electron on what remains, in eV", "methods_and_checks": ["A threshold is the least energy that an electron has to bring for the parts at rest, with no barrier or resonance calculated, and a negative one means that the step gives out energy. Single points in PySCF, in a triple-zeta basis with diffuse functions (quadruple zeta for CCSD(T)), on ωB97X-D3(BJ) structures, with a shared spin–orbit shift and, unless the value is vertical, zero-point energy. A member may never have been made. Each ion has the lowest form that any start reached. Other isomers weren't searched for, and may lie lower. Thresholds of attachment aren't checked against measurements."], "members": [{"member": "e⁻ + SF4 → SF3⁻ + F (X = F)", "ωB97M-V": 1.12, "PBE0-D3(BJ)": 1.11, "r²SCAN-D4": 1.27, "B2GP-PLYP-D3(BJ)": 0.97, "CCSD(T)": 1.07}, {"member": "e⁻ + SF3Cl → SF3⁻ + Cl (X = Cl)", "ωB97M-V": -0.54, "PBE0-D3(BJ)": -0.42, "r²SCAN-D4": -0.32, "B2GP-PLYP-D3(BJ)": -0.69, "CCSD(T)": -0.63}, {"member": "e⁻ + SF3Br → SF3⁻ + Br (X = Br)", "ωB97M-V": -1.2, "PBE0-D3(BJ)": -0.98, "r²SCAN-D4": -0.85, "B2GP-PLYP-D3(BJ)": -1.24, "CCSD(T)": -1.21}], "agreement": {"margin": 0.05, "all methods": {"on_each_member's_sign": {"agree": 3, "disagree": 0}, "on_each_pair's_order": {"agree": 3, "disagree": 0}}, "PBE0-D3(BJ) against ωB97M-V": {"on_each_member's_sign": {"agree": 3, "disagree": 0}, "on_each_pair's_order": {"agree": 3, "disagree": 0}, "mean_difference": 0.11, "mean_absolute_difference_as_percent_of_the_mean_size": 12.2, "mean_absolute_difference_in_changes_between_members_as_percent_of_their_mean_size": 9.9}, "r²SCAN-D4 against ωB97M-V": {"on_each_member's_sign": {"agree": 3, "disagree": 0}, "on_each_pair's_order": {"agree": 3, "disagree": 0}, "mean_difference": 0.24, "mean_absolute_difference_as_percent_of_the_mean_size": 25.2, "mean_absolute_difference_in_changes_between_members_as_percent_of_their_mean_size": 8.6}, "B2GP-PLYP-D3(BJ) against ωB97M-V": {"on_each_member's_sign": {"agree": 3, "disagree": 0}, "on_each_pair's_order": {"agree": 3, "disagree": 0}, "mean_difference": -0.113, "mean_absolute_difference_as_percent_of_the_mean_size": 11.9, "mean_absolute_difference_in_changes_between_members_as_percent_of_their_mean_size": 4.7}, "CCSD(T) against ωB97M-V": {"on_each_member's_sign": {"agree": 3, "disagree": 0}, "on_each_pair's_order": {"agree": 3, "disagree": 0}, "mean_difference": -0.05, "mean_absolute_difference_as_percent_of_the_mean_size": 5.2, "mean_absolute_difference_in_changes_between_members_as_percent_of_their_mean_size": 3.4}}}]}